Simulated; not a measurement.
{"formula": "Rb2CuVS4", "space_group": "Fddd", "property": "an insulator's optical gap, which is its quasiparticle gap less the exciton's binding", "method": {"name": "G₀W₀ with the Bethe–Salpeter equation, starting from the crystal as relaxed in r²SCAN+rVV10", "program": "dft", "as_run": ["Optical gap by G₀W₀ and the Bethe–Salpeter equation, in the DFT code, from r²SCAN's states on its structure from r²SCAN+rVV10. Spin–orbit coupling, phonons and the ions' screening are left out."], "by_quantity": ["optical gap: G₀W₀ and the Bethe–Salpeter equation, for the lowest exciton, which may be dark or indirect; estimated for the indirect exciton, with the direct one at 1.58 eV"], "in_general": "The lowest singlet exciton's binding energy is taken off G₀W₀'s gap from r²SCAN, which copper can make 1 eV too low. Spin–orbit coupling, phonons and the ions' screening are left out. The result missed 45 measured optical gaps above 3 eV by 0.4 eV on average, against HSE06's 0.8. It was 0.3 eV too high in d⁰ and f⁰ oxides under 5 eV, probably partly because our basis is incomplete, and averaged 0.3 too low above 5 eV. The DFT code calculates the quasiparticle levels and solves the equation. Our own scripts extrapolate both in k-points and basis, subtract the binding from the gap, and use the Wannier–Mott formula for an exciton that is too wide.", "caveats": ["No parameter was fitted to measurement, but r²SCAN is G₀W₀'s usual start here because it came nearest to measured gaps in tests, which may have included this crystal."]}, "notes": ["Optical gap by G₀W₀ and the Bethe–Salpeter equation, in the DFT code, from r²SCAN's states on its structure from r²SCAN+rVV10. Spin–orbit coupling, phonons and the ions' screening are left out."], "structure": {"origin_choice": 2, "cell": {"a": 5.405, "b": 13.221, "c": 23.186}, "sites": [["Rb", "16g", 0.125, 0.125, 0.4462], ["Cu", "8a", 0.125, 0.125, 0.125], ["V", "8b", 0.125, 0.125, 0.625], ["S", "32h", 0.1073, 0.2801, 0.9286]], "relaxed_in": "r²SCAN+rVV10", "starting_structure": "a measured one from the Crystallography Open Database"}, "values": {"optical_gap_by_G₀W₀_and_the_Bethe–Salpeter_equation_in_eV": "1.32 (estimated for the indirect exciton, with the direct one at 1.58 eV)", "energy_of_the_lowest_direct_exciton_by_G₀W₀_and_the_Bethe–Salpeter_equation_in_eV": 1.58, "excess_of_the_least_direct_gap_over_the_band_gap_by_G₀W₀_before_the_exciton_in_eV": 0.26, "binding_energy_of_the_exciton_that_the_optical_gap_counts_in_eV": 1.17, "band_gap_by_G₀W₀_before_the_exciton_in_eV": 2.49, "is_found_to_have_a_dark_or_weak_lowest_exciton_with_no_bright_line_within_0.4_eV_(counted_as_no_if_its_brightness_isn't_calculated)": true}, "notes_on_the_results": {"notes": ["Band gap by G₀W₀: 2.49 eV, indirect, from a point near k = (0.47, 0, 0) to Γ. The least direct gap is 2.75 eV, at a point near k = (0.47, 0, 0). Here k is in the reciprocal axes of the conventional cell.", "On r²SCAN's bands, all moved by one shift, the equation binds the lowest singlet exciton by 1.16 eV below the least direct gap, with an electronic permittivity of 4.17 in the random-phase approximation, after numerical corrections to the 1.16 and 1.15 eV that meshes of 30 and 81 k-points give. On G₀W₀'s own levels, by a run on a coarse mesh, that becomes 1.17 eV.", "The lowest singlet is dark, with an oscillator strength under 0.0001 per nm³. It sets the optical gap all the same, since it can still absorb a little, by itself or with a phonon. The first bright line lies about 429 meV above it.", "Optical gap: 1.32 eV, with a numerical error of about 0.08 eV. That is an estimate of the indirect exciton's energy. Only the direct exciton is calculated, which lies at 1.58 eV, and the indirect one is taken to be bound as strongly. A compact exciton gains less from an indirect gap, so the real edge may lie somewhat higher. Light makes an indirect exciton only with a phonon, so absorption begins weakly."], "on_the_method": {"caveats": ["Optical gap: 1.32 eV, with a numerical error of about 0.08 eV. That is an estimate of the indirect exciton's energy."], "uncertainty_of_the_calculation": {"optical gap": "0.08 eV"}}}, "run_times": {"this_calculation": ["G₀W₀@r²SCAN quasiparticle energies with their ground state, 2 runs (16 atoms): 27 s (3 k-points, 2,067 bands, 165 eV screening cutoff) and 47 s (15 k-points, 1,015 bands, 100 eV screening cutoff) on 16 vCPUs.", "G₀W₀@r²SCAN quasiparticle energies with their ground state, 2 runs (16 atoms): 65 s (40 k-points, 1,015 bands, 100 eV screening cutoff) and 89 s (3 k-points, 4,017 bands, 260 eV screening cutoff) on 60 vCPUs (AMD EPYC).", "G₀W₀@r²SCAN quasiparticle energies with their ground state, 2 runs (16 atoms, 3 k-points): 14 s (1,015 bands, 100 eV screening cutoff) and 33 s (1,086 bands, 105 eV screening cutoff) on 4 vCPUs (AMD EPYC).", "r²SCAN+rVV10 single point with band energies (16 atoms, 20 k-points, bands at 4 k-points): 8 s on 4 vCPUs (AMD EPYC).", "r²SCAN single point (16 atoms, 20 k-points): 7 s on 4 vCPUs (AMD EPYC).", "r²SCAN single point (16 atoms, 160 k-points): 9 s on 16 vCPUs (AMD EPYC).", "r²SCAN single point with band energies, 4 runs (16 atoms): from 9 s (160 k-points, bands at 15 k-points) to 13 s (160 k-points, bands at 53 k-points) on 16 vCPUs, summing to 42 s.", "r²SCAN single point with band energies, 3 runs (16 atoms, 20 k-points): from 7 s (bands at 7 k-points) to 11 s (bands at 29 k-points) on 4 vCPUs (AMD EPYC), summing to 25 s.", "r²SCAN DFPT permittivity and Born charges with their ground state (16 atoms, 81 k-points, 160-point k-mesh for the field's response in a reduced basis): 4.2 min on 16 vCPUs (AMD EPYC).", "BSE@r²SCAN singlet and triplet excitons with their ground state and RPA screening, 4 runs (16 atoms, 25 valence and 11 conduction bands, 333 empty bands in the screening, 50 eV screening cutoff): from 66 s (24 k-points) to 9.0 min (81 k-points) on 16 vCPUs, summing to 16 min.", "BSE@r²SCAN singlet and triplet excitons with their ground state and RPA screening (16 atoms, 24 k-points, 34 valence and 35 conduction bands, 1,085 empty bands in the screening, 110 eV screening cutoff): 6.4 min on 32 vCPUs (AMD EPYC).", "BSE@G₀W₀@r²SCAN singlet exciton with its quasiparticle energies and ground state (16 atoms, 30 k-points, 25 valence and 11 conduction bands, 941 empty bands in the screening, 100 eV screening cutoff): 37 min on 16 vCPUs (Intel Xeon).", "Together these used 22 vCPU-hours."]}}